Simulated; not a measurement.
{"formula": "Ti5P3O", "space_group": "P6_3/mcm", "property": "electric field gradients and quadrupole couplings", "method": {"name": "r²SCAN", "program": "dft", "known_error": "In our tests on 74 crystals, 83 quadrupole couplings of various elements lay typically 10% from the measured ones, and within 25% four times in five, though small ones can be far off."}, "notes": ["The gradients are for atoms at rest. Vzz is the tensor's principal value of largest size. A coupling is the size of eQVzz/h, for the isotope's tabulated quadrupole moment Q (Stone, IAEA, INDC(NDS)-0833, 2021). A site's number counts its element's sites in the structure's order."], "caution": "Some of these results are doubtful; see the notes after them.", "structure": {"cell": {"a": 7.169, "c": 5.2}, "sites": [["Ti", "4d", "1/3", "2/3", 0], ["Ti", "6g", 0.2417, 0, 0.25], ["P", "6g", 0.6004, 0, 0.25], ["O", "2b", 0, 0, 0]], "relaxed_in": "r²SCAN", "starting_structure": "a guess, made by putting other elements into another crystal's structure, and relaxing or resizing it with learned potentials"}, "values": {"sites": {"Ti1": {"Vzz_1e21_V_per_m2": -1.52, "asymmetry": 0.0, "Vzz_axis": "along c (towards a neighbouring Ti)", "isotope": "49Ti", "quadrupole_coupling_size_MHz": 9.1, "highest_NQR_line_MHz": 1.95}, "Ti2": {"Vzz_1e21_V_per_m2": 4.36, "asymmetry": 0.86, "Vzz_axis": "along c", "isotope": "49Ti", "quadrupole_coupling_size_MHz": 26.1, "highest_NQR_line_MHz": 5.14}, "P": {"Vzz_1e21_V_per_m2": 4.85, "asymmetry": 0.34}, "O": {"Vzz_1e21_V_per_m2": -0.92, "asymmetry": 0.0, "isotope": "17O", "quadrupole_coupling_size_MHz": 0.569, "highest_NQR_line_MHz": 0.171}}}, "ground_state": {"method": "r²SCAN", "program": "dft", "energy_above_hull_meV_per_atom": 6, "magnetic_order": "none"}, "notes_on_the_results": {"notes": ["At P and O, a coarser mesh of k-points may change the gradient by up to a quarter, or by 0.04 × 10²¹ V/m² where it is small.", "Where the asymmetry is near 1, Vzz's sign and axis say little."]}, "run_times": {"this_property": ["r²SCAN single point with electric field gradients (18 atoms, 972 k-points): 12 s on 16 vCPUs (AMD EPYC).", "r²SCAN single point with electric field gradients (18 atoms, 490 k-points): 22 s on 4 vCPUs (AMD EPYC).", "Together these used 4.7 vCPU-minutes."]}}